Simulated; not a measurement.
{"formula": "MgCd3Se4", "space_group": "P-43m", "property": "point defect", "of": {"defect": "Ni on Mg's site"}, "method": {"name": "HSE06 supercell at one k-point, with the atoms held where r²SCAN+rVV10 left them after a search in PBEsol, and corrected for its size", "program": "VASP 6.6.1, with our DFT code for the band gap and the permittivities, and pydefect 0.10.1 for the correction", "known_error": "Twelve levels of V to Ni in five semiconductors, none an oxide or halide, lay 0.2 eV too near the valence band on average and up to 0.75."}, "notes": ["Charges from +4 to −2 were calculated, in a supercell of 48 atoms whose images lie 10.5 Å apart. There, at one mean-value k-point, away from Γ, VASP relaxed 29 defect structures with PBEsol, and then, with r²SCAN+rVV10, the best at each charge that the defect held. A relaxation stops, often at its first step in the second functional, once it is predicted to gain under 4 meV more in the first or 8 meV in the second, and that gain is counted. One that runs out of steps may have up to 50 meV left. The size correction (after Kumagai and Oba) uses a static permittivity of 8.8.", "Where Ni has a partly filled d or f shell, its levels are less sure, since its structures and spins are r²SCAN's, and a hybrid too can misplace such a shell.", "An electron that might trap itself beside it wasn't sought. Only the nearest neighbours are listed, so longer bonds may be left out.", "The remaining notes are on the crystal's structure and ground state.", "The gap in r²SCAN+rVV10 is typically 20 to 30% too narrow, by our tests."], "structure": {"cell": {"a": 6.057}, "sites": [["Mg", "1a", 0, 0, 0], ["Cd", "3c", 0, 0.5, 0.5], ["Se", "4e", 0.2446, 0.2446, 0.2446]], "relaxed_in": "r²SCAN+rVV10", "starting_structure": "a calculated one from the Open Quantum Materials Database"}, "values": {"host_band_gap_eV": 2.04, "stable_charges": [0], "transition_levels": []}, "ground_state": {"method": "r²SCAN+rVV10", "program": "our DFT code", "energy_above_hull_meV_per_atom": 8, "magnetic_order": "none"}, "notes_on_the_results": {"notes": ["VASP then ran HSE06 on four of the defect's structures and on the perfect cell, with the atoms held. Those are the states that were stable in r²SCAN or might become so, and the hybrid hasn't tested any other charge. The valence-band top is the perfect cell's highest level, moved by r²SCAN's step from its k-point to the true top, and the gap of 2.0 eV is HSE06's by our DFT code.", "The defect is neutral at every Fermi level, with no level found in the gap. No positive state was found to be stable in the gap (though the crossing (+1/0) lies only 0.11 eV inside the valence band). No negative state was found to be stable in the gap (though the crossing (0/−1) lies only 0.03 eV inside the conduction band).", "Counting from the valence-band top, the study from r²SCAN+rVV10's energies, in the same gap, has (+1/0) at 0.36 eV; (0/−1) at 1.99 eV.", "At a charge of 0, with two unpaired electrons and 88% of the atoms' spin on one Ni, it has 4 Se at 2.41 Å, where Mg had 4 Se at 2.57 Å.", "In HSE06 some of the charge is in a band at a charge of +2, so that state is left out."]}, "run_times": {"this_property": ["Our DFT code, r²SCAN single point, 2 runs (8 atoms): 5 s (54 k-points) and 8 s (256 k-points) on 4 vCPUs.", "Our DFT code, r²SCAN single point with band energies, 3 runs (8 atoms): from 3 s (54 k-points, bands at 2 k-points) to 10 s (5×5×5 k-mesh, bands at 4 k-points) on 4 vCPUs, summing to 23 s.", "Our DFT code, HSE06 single point (8 atoms, 54 k-points): 14 s on 16 vCPUs (AMD EPYC).", "Our DFT code, r²SCAN DFPT Γ-point phonons, permittivity and Born charges with their ground state (8 atoms, 5×5×5 k-mesh, further k-points of its own for the field's response): 40 s on 16 vCPUs (AMD EPYC).", "pydefect, finite-size charge corrections, 35 runs: 2 to 3 s each on 4 vCPUs, summing to 81 s.", "Its runs, timed or not, include those on the perfect crystal, and the semilocal search for the defect's structures."]}}